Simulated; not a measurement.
{"formula": "Ta4W2Ga3C3", "space_group": "C2/c", "property": "electric field gradients and quadrupole couplings", "method": {"name": "r²SCAN", "program": "dft", "known_error": "In our tests on 74 crystals, 83 quadrupole couplings of various elements lay typically 10% from the measured ones, and within 25% four times in five, though small ones can be far off."}, "notes": ["The gradients are for atoms at rest. Vzz is the tensor's principal value of largest size. A coupling is the size of eQVzz/h, for the isotope's tabulated quadrupole moment Q (Stone, IAEA, INDC(NDS)-0833, 2021). A site's number counts its element's sites in the structure's order.", "Spin–orbit coupling is left out, which can move the gradients at and beside Ta and W. In our tests it moved some heavy elements' by next to nothing, and Bi's in Bi₂Se₃ by over half."], "caution": "Some of these results are doubtful; see the notes after them.", "structure": {"cell": {"a": 9.329, "b": 5.39, "c": 13.579, "beta": 103.3}, "sites": [["Ta", "8f", 0.1142, 0.0852, 0.0927], ["Ta", "8f", 0.2201, 0.0823, 0.4074], ["W", "8f", 0.054, 0.4176, 0.915], ["Ga", "4e", 0, 0.8929, 0.25], ["Ga", "8f", 0.1547, 0.4289, 0.2507], ["C", "4c", 0.25, 0.25, 0], ["C", "8f", 0.0849, 0.2451, 0.5]], "relaxed_in": "r²SCAN", "starting_structure": "a calculated one from the Open Quantum Materials Database"}, "values": {"sites": {"Ta1": {"Vzz_1e21_V_per_m2": 7.18, "asymmetry": 0.15, "isotope": "181Ta", "quadrupole_coupling_size_MHz": 551, "highest_NQR_line_MHz": 118}, "Ta2": {"Vzz_1e21_V_per_m2": 7.26, "asymmetry": 0.1, "isotope": "181Ta", "quadrupole_coupling_size_MHz": 556, "highest_NQR_line_MHz": 119}, "W": {"Vzz_1e21_V_per_m2": null}, "Ga1": {"Vzz_1e21_V_per_m2": -12.0, "asymmetry": 0.2, "Vzz_axis": "at 38° to its shortest bond (to W)", "isotope": "69Ga", "quadrupole_coupling_size_MHz": 49.7, "highest_NQR_line_MHz": 25.0}, "Ga2": {"Vzz_1e21_V_per_m2": -12.1, "asymmetry": 0.23, "Vzz_axis": "at 37° to its shortest bond (to W)", "isotope": "69Ga", "quadrupole_coupling_size_MHz": 50.0, "highest_NQR_line_MHz": 25.2}, "C1": {"Vzz_1e21_V_per_m2": 0.18, "asymmetry": 0.4}, "C2": {"Vzz_1e21_V_per_m2": 0.22, "asymmetry": 0.28}}}, "ground_state": {"method": "r²SCAN", "program": "dft", "energy_above_hull_meV_per_atom": 92, "magnetic_order": "none"}, "notes_on_the_results": {"notes": ["In 10²¹ V/m², Vzz comes out as +0.56 (asymmetry 0.79) at W. That isn't given as a value, since it changes much with the k-points.", "By Löwdin's projections, Ga1's p orbital along the axis of Vzz holds 1.00 electrons, and the two across it 0.68 each on average; Ga2's p orbital along the axis of Vzz holds 1.00 electrons, and the two across it 0.68 each on average. These counts move charge from anions to cations, so they compare only between sites with like neighbours, and to about 0.03 electron. In our tests such counts followed large changes of a gradient, but not always those of about 10%.", "At Ta1, Ta2, C1 and C2, a coarser mesh of k-points may change the gradient by up to a quarter, or by 0.04 × 10²¹ V/m² where it is small."]}, "run_times": {"this_property": ["r²SCAN single point with electric field gradients, 2 runs (24 atoms): 30 s (300 k-points) and 55 s (576 k-points) on 16 vCPUs (Intel Xeon).", "r²SCAN single point (24 atoms, 300 k-points): 59 s on 16 vCPUs (Intel Xeon).", "Together these used 38 vCPU-minutes."]}}